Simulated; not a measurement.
{"formula": "CeTh2N4", "space_group": "Pbam", "property": "refractive index and optical absorption", "method": {"name": "r²SCAN by independent particles, moved to HSE06's gap, without excitons, local fields, phonons or spin–orbit coupling", "program": "dft", "known_error": "In our tests on 54 crystals with direct gaps over 1.2 eV, it missed the refractive index measured below the gap by 3% on average, while Abbe numbers were about a quarter too high, and absorption near the edge was often only half the measured."}, "notes": ["r²SCAN misplaces the f levels of Ce, so the transitions from or to them are unreliable.", "The onsets share the error of HSE06's gap. In our three tests on gaps that end in an empty f level, HSE06 without spin–orbit coupling lay 0 to 1.1 eV above the measured optical gap.", "Coordinates of k are in the reciprocal axes of the conventional cell.", "The remaining notes are on the crystal's structure and ground state.", "The gap in r²SCAN is typically 20 to 30% too narrow, by our tests.", "With spin–orbit coupling a gap in r²SCAN is usually too narrow, so it needn't be nearer the real one than the gap without."], "values": {"refractive_index_at_long_wavelengths": 2.86, "electronic_permittivity": 8.17, "refractive_index_at_589_nm": 3.13, "refractive_index_at_589_nm_by_polarisation": {"along a": 3.21, "along b": 3.09, "along c": 3.1}, "birefringence_at_long_wavelengths": 0.086, "birefringence_at_589_nm": 0.121, "abbe_number": null, "onset_of_direct_absorption_at_1_per_μm_eV": 2.54, "onset_above_band_gap_eV": 0.66, "onset_of_direct_absorption_at_10_per_μm_eV": 2.84, "direct_absorption_at_589_nm_per_μm": 0, "efficiency_of_an_ideal_solar_cell_0.5_μm_thick_by_direct_absorption_percent": 8.1}, "structure": {"cell": {"a": 6.051, "b": 10.517, "c": 3.622}, "sites": [["Ce", "2a", 0, 0, 0], ["Th", "4h", 0.0515, 0.3291, 0.5], ["N", "4g", 0.1751, 0.7956, 0], ["N", "4h", 0.2447, 0.529, 0.5]], "relaxed_in": "r²SCAN", "starting_structure": "a calculated one from the Alexandria database"}, "ground_state": {"method": "r²SCAN", "program": "dft", "energy_above_hull_meV_per_atom": 14, "magnetic_order": "none"}, "notes_on_the_results": {"notes": ["Every transition is moved up by 0.92 eV, which makes the least direct gap 2.51 eV, as in HSE06. The band gap in HSE06 is 1.88 eV, and without phonons nothing is absorbed between the two.", "The transition across r²SCAN's least direct gap, at a point near k = (0.06, 0.28, 0.5), is weak: its Kane energy 2|p|²/m is 0.03 eV, as a mean over polarisations (0.08 along a, 0.00 along b and 0.01 along c). That is summed over the 2 transitions within about 0.03 eV of the lowest. The first transition at that point whose mean Kane energy is 1 eV or more lies 2.73 eV higher.", "Some polarisation reaches 1 per μm at 2.51 eV, and at 2.67 eV all of them do, a spread of 0.16 eV. By axis, it is first reached at 2.51 eV along a, 2.67 eV along b and 2.58 eV along c.", "Up to 10 eV, the mean ε₂, smoothed by 0.1 eV, has a peak of 9.9 at 5.7 eV.", "The mean index rises by 0.3823 from 656 to 486 nm, for an Abbe number of 5.6, which doesn't count, since the crystal absorbs at or near those wavelengths.", "Sunlight (AM1.5G) offers 17.4 mA/cm² above the band gap of 1.88 eV, of which a film 500 nm thick on a mirror, with no reflection at its front, absorbs 5.7 by direct transitions. With only the radiative loss of a perfect absorber with that gap, a film's efficiency would be 8.1%. With so indirect a gap a real film also absorbs with a phonon's help, as silicon does, and could be far more efficient.", "Spin–orbit coupling, which is left out, narrows the band gap by 0.16 eV, but hardly changes the least direct one."]}, "run_times": {"this_property": ["HSE06 single point with band energies (14 atoms, 72 k-points, bands at 9 k-points): 4.9 min on 16 vCPUs (Intel Xeon).", "r²SCAN single point with independent-particle optics (14 atoms, 72 k-points, 176 bands, k·p interpolation between the k-points): 1.7 min on 4 vCPUs (Intel Xeon).", "r²SCAN single point with independent-particle optics (14 atoms, 72 k-points, 1 k-point for the optics, 94 empty bands): 34 s on 4 vCPUs (Intel Xeon).", "Together these used 88 vCPU-minutes."]}}